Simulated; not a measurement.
{"material": "amorphous Sr₀.₇Al₀.₃O₁.₁₅ on 4H-SiC", "family": "amorphous insulators on GaN and silicon carbide", "design": {"channel": "4H-SiC", "host": "Sr", "guest": "Al", "share": 0.3, "nitrogen": 0}, "what": "one cell of amorphous Sr₀.₇Al₀.₃O₁.₁₅", "formula": "Al16Sr37O61", "method": "Quenched from the melt with the learned potential PET-MAD, which also gave the vibrations, and relaxed with its cell in r²SCAN (our DFT code). The gap with vibrations is from one snapshot, so its difference from the gap at rest is noisy. A gap is at Γ. It passes over one filled level for every 20 anions, and up to as many empty ones that are spread over fewer than ten atoms. Our DFT code is version 0.2.0, and VASP is version 6.6.1, in our patched build r10. PET-MAD gives forces in two ways, as the gradient of its energy and by a quicker direct prediction, which needn't agree with it. This cell was quenched with the gradient, and the glasses in the method's own check against measurements with the direct forces. The optical permittivity is from r²SCAN in VASP.", "check_against_measurements": {"summary": "Barriers for holes were compared with 18 photoemission values from three groups, mostly of simple oxides on GaN. A change of insulator within one group's values was 0.63 eV off, against 1.03 eV for predicting no change, but among the metal oxides alone it was hardly better than predicting no change. Barriers for electrons failed the same check (1.6 eV off, no better than no change), and oxynitrides, the interface's own dipole and the other properties are unchecked.", "properties": {"barrier for holes": {"bar": "missed, with an error in a change of 0.63 eV, where 0.5 was allowed and predicting no change gives 1.03", "least_change_taken_as_resolved": "0.65 eV"}}, "failed": {"barrier for electrons": "an error in a change of 1.63 eV, against a bar of 0.50 and 1.60 for predicting no change"}}, "known_limit": "Against 12 measured cases on GaN and SiC, ten of this method's conduction edges were within about 0.8 eV, as often high as low. MgO's was about 3 eV too low, and that of an oxide of Al and Ti 1.5 eV too high. So a change in the barrier for electrons between insulators was no better than predicting none.", "caveats": ["By our own rule, a cell is partly crystallised if its cations' strongest Bragg peak is over half a perfect crystal's. Glassy ones have 0.15 to 0.4 of it, and some lie between.", "The hybrid's gaps of these glasses can miss those of real films by about 2 eV either way. Silica's is 9.9 eV against a measured 8.9 (Afanas'ev and Stesmans, 2000), and MgO's barriers on GaN are 2.3 eV for holes and 0.1 for electrons, against a measured 1.2 and 2.8 (Supardan and colleagues, 2019)."], "quench_ps": 13.8, "partly_crystallised": false, "density_g_cm3": 3.905, "optical_permittivity_zz": 2.981, "gap_ev": {"r2scan": 2.949, "hse06": 3.9, "dielectric_dependent_pbe0": 5.363, "dielectric_dependent_pbe0_with_vibrations": 5.291}, "cations": {"Al": {"anions_around": 4.0, "median_bond_angstrom": 1.772}, "Sr": {"anions_around": 5.459, "median_bond_angstrom": 2.521}}, "largest_force_left_ev_angstrom": 0.065, "structure_from_learned_potential": {"lattice_angstrom": [[12.555, 0.0, 0.0], [0.0, 12.555, 0.0], [0.0, 0.0, 12.555]], "sites_fractional": [["Sr", 0.0428, 0.3919, 0.2445], ["Al", 0.6946, 0.8988, 0.2284], ["Al", 0.0878, 0.066, 0.0203], ["Al", 0.2816, 0.518, 0.4701], ["Sr", 0.6748, 0.4174, 0.8678], ["O", 0.1396, 0.2584, 0.3868], ["O", 0.5105, 0.1035, 0.7602], ["O", 0.6195, 0.5636, 0.7524], ["Sr", 0.8368, 0.6826, 0.1962], ["Sr", 0.2918, 0.5391, 0.1738], ["O", 0.4809, 0.3523, 0.0613], ["O", 0.2427, 0.3645, 0.2155], ["Al", 0.7928, 0.4829, 0.4281], ["O", 0.0108, 0.5786, 0.1947], ["O", 0.4125, 0.8558, 0.0234], ["O", 0.3044, 0.9358, 0.4475], ["O", 0.4688, 0.0761, 0.0303], ["O", 0.9045, 0.7671, 0.3566], ["O", 0.5833, 0.7573, 0.8825], ["Al", 0.4314, 0.4157, 0.9464], ["O", 0.8422, 0.92, 0.8958], ["Sr", 0.9708, 0.4271, 0.5877], ["Al", 0.9881, 0.6063, 0.7644], ["Al", 0.6711, 0.1186, 0.3543], ["Sr", 0.4986, 0.2826, 0.4219], ["Sr", 0.6966, 0.0642, 0.8271], ["Sr", 0.1182, 0.3493, 0.9136], ["O", 0.4121, 0.6433, 0.7607], ["Sr", 0.74, 0.249, 0.6038], ["Al", 0.0714, 0.6854, 0.1273], ["O", 0.3541, 0.9719, 0.2053], ["Sr", 0.2386, 0.863, 0.0961], ["Sr", 0.761, 0.6209, 0.6384], ["O", 0.3191, 0.3811, 0.4499], ["O", 0.692, 0.7827, 0.3101], ["O", 0.7152, 0.4166, 0.3286], ["O", 0.7903, 0.8841, 0.125], ["Sr", 0.3739, 0.7664, 0.6112], ["O", 0.4824, 0.3487, 0.8295], ["Sr", 0.9719, 0.9174, 0.2557], ["O", 0.4946, 0.5479, 0.9462], ["Sr", 0.2116, 0.0284, 0.8002], ["O", 0.1891, 0.6686, 0.0518], ["Sr", 0.1807, 0.2784, 0.5718], ["Sr", 0.9068, 0.5113, 0.0095], ["O", 0.7489, 0.3624, 0.0332], ["O", 0.9814, 0.4785, 0.8174], ["O", 0.9298, 0.4737, 0.4036], ["O", 0.1456, 0.9508, 0.9623], ["Sr", 0.1412, 0.9383, 0.5503], ["Sr", 0.6678, 0.9489, 0.5331], ["O", 0.5639, 0.0967, 0.4412], ["O", 0.7761, 0.7968, 0.5477], ["O", 0.8836, 0.6918, 0.7987], ["O", 0.7784, 0.438, 0.5625], ["O", 0.0125, 0.3726, 0.0547], ["Sr", 0.2167, 0.0654, 0.3148], ["Sr", 0.2698, 0.6158, 0.8863], ["O", 0.7263, 0.9969, 0.3229], ["Sr", 0.5422, 0.667, 0.3945], ["O", 0.2193, 0.5695, 0.3566], ["O", 0.5203, 0.8284, 0.4992], ["O", 0.9836, 0.2422, 0.6029], ["O", 0.1774, 0.7361, 0.5385], ["O", 0.6492, 0.2166, 0.2532], ["Sr", 0.9658, 0.1174, 0.7423], ["Sr", 0.7672, 0.7475, 0.9434], ["O", 0.0695, 0.1582, 0.911], ["Al", 0.2626, 0.3083, 0.3396], ["Sr", 0.3326, 0.2114, 0.1196], ["Sr", 0.9646, 0.1729, 0.4179], ["O", 0.7412, 0.6142, 0.4329], ["O", 0.3455, 0.9171, 0.7236], ["O", 0.1858, 0.5117, 0.5806], ["Sr", 0.4697, 0.9247, 0.8596], ["O", 0.7885, 0.0442, 0.6648], ["O", 0.5677, 0.9131, 0.1748], ["Al", 0.7648, 0.2881, 0.3035], ["Sr", 0.272, 0.7581, 0.3533], ["Sr", 0.3985, 0.0526, 0.5974], ["Sr", 0.6316, 0.4568, 0.1411], ["O", 0.2263, 0.116, 0.6323], ["O", 0.5266, 0.2894, 0.616], ["O", 0.6755, 0.2493, 0.7862], ["Sr", 0.8774, 0.8705, 0.6931], ["O", 0.9611, 0.025, 0.0732], ["O", 0.3568, 0.2054, 0.3211], ["O", 0.4259, 0.6705, 0.2402], ["O", 0.1668, 0.107, 0.1262], ["O", 0.7568, 0.0917, 0.0081], ["O", 0.0457, 0.9457, 0.7243], ["Al", 0.4532, 0.9623, 0.1071], ["Al", 0.5365, 0.2416, 0.7495], ["Al", 0.7831, 0.7492, 0.4175], ["Sr", 0.6096, 0.1987, 0.061], ["O", 0.1218, 0.6605, 0.7665], ["O", 0.7632, 0.2038, 0.4205], ["O", 0.7132, 0.6135, 0.0744], ["O", 0.9881, 0.6151, 0.6198], ["O", 0.293, 0.4334, 0.943], ["O", 0.3996, 0.5857, 0.5076], ["O", 0.8895, 0.2653, 0.2529], ["Al", 0.1313, 0.6374, 0.6231], ["Al", 0.8373, 0.9794, 0.0253], ["O", 0.1134, 0.7804, 0.2277], ["Sr", 0.0377, 0.6352, 0.3876], ["Al", 0.5307, 0.6366, 0.8351], ["Sr", 0.5307, 0.72, 0.0857], ["Sr", 0.8921, 0.2277, 0.0664], ["Sr", 0.4684, 0.9485, 0.3547], ["Sr", 0.4625, 0.4776, 0.6616], ["Sr", 0.0306, 0.824, 0.8919], ["O", 0.9614, 0.722, 0.0439], ["O", 0.0496, 0.0091, 0.3961]]}, "structure_after_r2scan": {"lattice_angstrom": [[12.747, -0.027, 0.061], [-0.027, 12.363, 0.337], [0.061, 0.337, 12.555]], "sites_fractional": [["Sr", 0.0489, 0.3879, 0.2357], ["Al", 0.6901, 0.894, 0.228], ["Al", 0.0869, 0.07, 0.0184], ["Al", 0.2982, 0.5315, 0.4676], ["Sr", 0.666, 0.4054, 0.866], ["O", 0.1454, 0.258, 0.3847], ["O", 0.4944, 0.0924, 0.7752], ["O", 0.6097, 0.5609, 0.7467], ["Sr", 0.8407, 0.6805, 0.1968], ["Sr", 0.3076, 0.551, 0.1853], ["O", 0.4867, 0.3465, 0.0534], ["O", 0.2463, 0.3743, 0.2137], ["Al", 0.7923, 0.4735, 0.4399], ["O", 0.0127, 0.578, 0.2063], ["O", 0.4139, 0.8578, 0.0158], ["O", 0.3053, 0.9567, 0.4513], ["O", 0.4614, 0.0787, 0.0988], ["O", 0.9147, 0.7559, 0.3618], ["O", 0.5972, 0.7574, 0.8727], ["Al", 0.4303, 0.4142, 0.9424], ["O", 0.8524, 0.9264, 0.8977], ["Sr", 0.941, 0.4107, 0.62], ["Al", 0.9885, 0.6049, 0.7577], ["Al", 0.6714, 0.1276, 0.3554], ["Sr", 0.4961, 0.3006, 0.4182], ["Sr", 0.684, 0.0474, 0.8336], ["Sr", 0.1133, 0.3597, 0.908], ["O", 0.4159, 0.6817, 0.7635], ["Sr", 0.706, 0.2274, 0.5962], ["Al", 0.07, 0.6826, 0.1247], ["O", 0.3483, 0.9105, 0.2219], ["Sr", 0.2332, 0.8648, 0.0834], ["Sr", 0.7554, 0.6157, 0.6414], ["O", 0.3199, 0.3921, 0.4395], ["O", 0.7078, 0.7794, 0.3143], ["O", 0.7244, 0.4183, 0.3331], ["O", 0.7919, 0.8867, 0.1294], ["Sr", 0.3714, 0.7762, 0.5912], ["O", 0.4756, 0.3444, 0.8285], ["Sr", 0.9689, 0.9198, 0.259], ["O", 0.4868, 0.5501, 0.9351], ["Sr", 0.212, 0.0495, 0.7978], ["O", 0.1913, 0.6686, 0.054], ["Sr", 0.1757, 0.3001, 0.5693], ["Sr", 0.8934, 0.5079, 0.0062], ["O", 0.7494, 0.3634, 0.0293], ["O", 0.9612, 0.4756, 0.8139], ["O", 0.9285, 0.4552, 0.4263], ["O", 0.137, 0.9574, 0.9536], ["Sr", 0.1536, 0.9532, 0.5672], ["Sr", 0.6639, 0.9407, 0.5231], ["O", 0.5711, 0.1166, 0.4522], ["O", 0.7785, 0.7938, 0.5464], ["O", 0.8889, 0.6979, 0.7832], ["O", 0.7611, 0.4223, 0.5728], ["O", 0.0116, 0.3758, 0.0521], ["Sr", 0.212, 0.074, 0.3117], ["Sr", 0.2753, 0.619, 0.8889], ["O", 0.6977, 0.9994, 0.3161], ["Sr", 0.5495, 0.6706, 0.3804], ["O", 0.2384, 0.6006, 0.3595], ["O", 0.5173, 0.8386, 0.4806], ["O", 0.994, 0.2338, 0.6149], ["O", 0.1781, 0.7464, 0.5446], ["O", 0.6573, 0.2313, 0.2539], ["Sr", 0.9488, 0.1159, 0.7643], ["Sr", 0.7785, 0.7479, 0.9348], ["O", 0.0669, 0.169, 0.9106], ["Al", 0.2667, 0.3121, 0.3384], ["Sr", 0.3338, 0.2267, 0.114], ["Sr", 0.9712, 0.1758, 0.4301], ["O", 0.7468, 0.6077, 0.4438], ["O", 0.3215, 0.9232, 0.7061], ["O", 0.2149, 0.5196, 0.5872], ["Sr", 0.4514, 0.8908, 0.8334], ["O", 0.7701, 0.0375, 0.6652], ["O", 0.5642, 0.8822, 0.1774], ["Al", 0.7766, 0.2923, 0.3044], ["Sr", 0.2361, 0.7993, 0.3554], ["Sr", 0.3992, 0.0739, 0.5946], ["Sr", 0.623, 0.4574, 0.1501], ["O", 0.2372, 0.1411, 0.6316], ["O", 0.5076, 0.2802, 0.6194], ["O", 0.6609, 0.2367, 0.7857], ["Sr", 0.8817, 0.8781, 0.6766], ["O", 0.961, 0.0316, 0.0755], ["O", 0.3607, 0.2088, 0.3221], ["O", 0.492, 0.5882, 0.2174], ["O", 0.1752, 0.1006, 0.1184], ["O", 0.7566, 0.0912, 0.0043], ["O", 0.0427, 0.9598, 0.7255], ["Al", 0.4482, 0.9402, 0.1211], ["Al", 0.5232, 0.2331, 0.7562], ["Al", 0.7931, 0.742, 0.4209], ["Sr", 0.6111, 0.1923, 0.0712], ["O", 0.1226, 0.65, 0.7692], ["O", 0.7747, 0.1956, 0.4183], ["O", 0.7216, 0.6142, 0.0701], ["O", 0.0036, 0.6001, 0.615], ["O", 0.2937, 0.4271, 0.9376], ["O", 0.4187, 0.586, 0.5059], ["O", 0.8972, 0.2665, 0.2509], ["Al", 0.1412, 0.6345, 0.6255], ["Al", 0.8414, 0.9816, 0.026], ["O", 0.1016, 0.7903, 0.2117], ["Sr", 0.0384, 0.6165, 0.3969], ["Al", 0.5327, 0.6423, 0.8271], ["Sr", 0.5448, 0.7098, 0.0724], ["Sr", 0.8894, 0.2298, 0.0658], ["Sr", 0.4625, 0.9794, 0.3518], ["Sr", 0.4563, 0.4752, 0.6647], ["Sr", 0.0333, 0.825, 0.8826], ["O", 0.9625, 0.7106, 0.0352], ["O", 0.0553, 0.0055, 0.3984]]}, "run_times": ["r²SCAN and HSE06 on the channel's crystal in our DFT code (8 atoms): 8 s on 16 vCPUs (Intel Xeon).", "melt and quench of the insulator on the channel with PET-MAD, 10 runs (281 atoms): 863 to 1,657 s each on 16 vCPUs (AMD EPYC, Intel Xeon).", "r²SCAN relaxation of the stack in our DFT code, 10 runs (377 atoms): 230 to 572 s each on 16 vCPUs (AMD EPYC, Intel Xeon).", "melt, quench and vibrations of the glass with PET-MAD, on its energy's gradient, 6 runs (114 atoms): 4,224 to 4,443 s each on 4 vCPUs (AMD EPYC).", "r²SCAN relaxation of the glass in our DFT code, 6 runs (114 atoms): 127 to 540 s each on 16 vCPUs (AMD EPYC, Intel Xeon).", "levels of the glass in our DFT code, once with HSE06 and twice with dielectric-dependent PBE0, 6 runs (114 atoms): 255 to 593 s each on 16 vCPUs (AMD EPYC, Intel Xeon)."]}